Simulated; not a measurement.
{"formula": "Mg4ZnIn4", "space_group": "I4/mmm", "property": "electric field gradients and quadrupole couplings", "method": {"name": "r²SCAN", "program": "dft", "known_error": "In our tests on 74 crystals, 83 quadrupole couplings of various elements lay typically 10% from the measured ones, and within 25% four times in five, though small ones can be far off."}, "notes": ["The gradients are for atoms at rest. Vzz is the tensor's principal value of largest size. A coupling is the size of eQVzz/h, for the isotope's tabulated quadrupole moment Q (Stone, IAEA, INDC(NDS)-0833, 2021).", "Spin–orbit coupling is left out, which can move the gradients at and beside In. In our tests it moved some heavy elements' by next to nothing, and Bi's in Bi₂Se₃ by over half."], "caution": "Some of these results are doubtful; see the notes after them.", "structure": {"cell": {"a": 9.513, "c": 4.399}, "sites": [["Mg", "8h", 0.3385, 0.3385, 0], ["Zn", "2a", 0, 0, 0], ["In", "8i", 0.3215, 0, 0]], "relaxed_in": "r²SCAN", "starting_structure": "a calculated one from the Alexandria database"}, "values": {"sites": {"Mg": {"Vzz_1e21_V_per_m2": -0.08, "asymmetry": 0.59, "isotope": "25Mg", "quadrupole_coupling_size_MHz": 0.387, "highest_NQR_line_MHz": 0.11}, "Zn": {"Vzz_1e21_V_per_m2": -1.63, "asymmetry": 0.0, "isotope": "67Zn", "quadrupole_coupling_size_MHz": 4.81, "highest_NQR_line_MHz": 1.44}, "In": {"Vzz_1e21_V_per_m2": 4.09, "asymmetry": 0.07, "Vzz_axis": "at right angles to c (along its bonds to In and Zn)", "isotope": "115In", "quadrupole_coupling_size_MHz": 76.3, "highest_NQR_line_MHz": 12.7}}}, "ground_state": {"method": "r²SCAN", "program": "dft", "energy_above_hull_meV_per_atom": 71, "magnetic_order": "none"}, "notes_on_the_results": {"notes": ["Among the atoms of In, Vzz lies along 2 different directions.", "By Löwdin's projections, In's p orbital along the axis of Vzz holds 0.83 electrons, and the two across it 0.91 each on average. These counts move charge from anions to cations, so they compare only between sites with like neighbours, and to about 0.03 electron. In our tests an imbalance of under 0.2 electron followed the gradient poorly.", "At Mg and Zn, a coarser mesh of k-points may change the gradient by up to a quarter, or by 0.04 × 10²¹ V/m² where it is small."]}, "run_times": {"this_property": ["r²SCAN single point with electric field gradients (9 atoms, 2,187 k-points): 15 s on 16 vCPUs (AMD EPYC).", "r²SCAN single point with electric field gradients (9 atoms, 1,029 k-points): 28 s on 4 vCPUs (AMD EPYC).", "r²SCAN single point (9 atoms, 648 k-points): 31 s on 4 vCPUs (AMD EPYC).", "Together these used 7.9 vCPU-minutes."]}}